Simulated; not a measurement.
{"material": "BaZr₀.₇₅Sn₀.₂₅O₃/BaSn₀.₅Ti₀.₅O₃ on BaSn₀.₅Ti₀.₅O₃(001)", "family": "junctions of perovskite oxides", "design": {"substrate": "BaSn0.5Ti0.5O3", "face": "001", "first": "BaZr0.75Sn0.25O3", "second": "BaSn0.5Ti0.5O3"}, "junction": "BaZr₀.₇₅Sn₀.₂₅O₃/BaSn₀.₅Ti₀.₅O₃ on BaSn₀.₅Ti₀.₅O₃(001)", "structure": "perovskite", "substrate": "BaSn₀.₅Ti₀.₅O₃", "face": "(001)", "method": {"program": "dft", "version": "0.2.0 for most permittivities and relaxations of superlattices", "settings": "PAW at 520 eV. Each layer is relaxed in r²SCAN as a strained bulk crystal. Its band edges are those of a dielectric-dependent hybrid, which is PBE0 with its share of exact exchange set once to the inverse of the layer's electronic permittivity in r²SCAN. r²SCAN adds the shifts from a finer k-mesh and from spin–orbit coupling. The potentials at the atoms of an r²SCAN superlattice line up the two layers, whose middles are held while the interfaces relax, and the barriers are the mean of its two interfaces'."}, "check_against_measurements": {"summary": "The barrier for holes was compared with five measured junctions (Schafranek et al., 2011; Treske et al., 2015; Baniecki et al., 2017; Kim et al., 2019; Hoffmann et al., 2026), which are too few for a verdict. Two of the five are photoemission values that their authors think 0.3 and 0.4 eV too small, and two more junctions were left out since laboratories disagree. Its mean error was 0.58 eV in a value, more than the measured values' mean size of 0.34 eV, and 0.43 eV in a change between two junctions, which beats predicting no change (0.73 eV) only through one of the five. Two barriers calculated as 1.1 eV were measured as 0.16 and 0.30 eV, and one calculated as −0.54 eV as 0.15 eV. HSE06, which hadn't been chosen beforehand, did better on the same five, with 0.37 eV in a value and 0.16 eV in a change. The barrier for electrons did worse than predicting no change, with a mean error of 1.2 eV on six junctions, whose values were derived from valence offsets and gaps, or from tunnelling fits that their authors call underestimates (Kim et al., 2017 and 2019; Cho et al., 2021). Alloys and the gaps are unchecked.", "properties": {"barrier for holes": {"bar": "missed, with too few cases, an error in a change of 0.43 eV, against a bar of 0.35 and 0.73 for predicting no change, and an error in a value of 0.58 eV, against a bar of 0.17", "least_change_taken_as_resolved": "0.75 eV"}}, "failed": {"barrier for electrons": "an error in a change of 0.83 eV, against a bar of 0.13 and 0.27 for predicting no change"}}, "warnings": "An alloy is one small ordered cell, the interfaces are undoped, and the atoms don't vibrate. Whether a layer could be grown, or would relax its strain, separate or take another structure, is untested. Each bulk layer keeps a centre of inversion, so a ferroelectric is calculated unpolarised. The superlattice's free planes can polarise. In five junctions with a titanate, barring their moves in the plane changed the r²SCAN line-up by up to 0.05 eV. Relaxed in the DFT code's r²SCAN, eleven alloys' lattice constants lay from 0.1% below to 0.8% above the interpolated ones, so an alloy's strains can be out by that much. Two B cations in equal amounts are in rock-salt order, whose gap may be far from a random alloy's. The layers share an AO plane at one interface and a BO₂ plane at the other, and the barriers are the mean of the two. Those planes leave no charge even where the cations' valences differ, so any electron gas is left out.", "definitions": "The barrier for electrons is the second layer's conduction edge less the first's, and that for holes is the first's valence edge less the second's. Of the four methods, the last is the result, and the only one that the check against measurements speaks of. The substrate only sets the lattice in the plane. Strain is positive under tension, against a lattice that in an alloy is interpolated linearly between calculated ones.", "barriers_from_the_first_layer_into_the_second_eV": {"r²SCAN": {"electrons": -0.777, "holes": -0.192}, "HSE06": {"electrons": -0.742, "holes": -0.188}, "dielectric-dependent hybrid": {"electrons": -0.828, "holes": -0.334}, "that hybrid with spin–orbit coupling": {"electrons": -0.803, "holes": -0.339}}, "calculated_alignment": "straddling (type I)", "layers": [{"material": "BaZr₀.₇₅Sn₀.₂₅O₃", "is_an_ordered_model_of_an_alloy": true, "strains_along_the_cell_vectors_in_the_plane_percent": [-2.97, -2.97], "principal_strains_in_the_plane_percent": [-2.97, -2.97], "strain_along_the_growth_percent": 2.1, "mean_bonds_A": {"Zr–O": 2.083, "Sn–O": 2.056}, "mean_B_O_B_angles_degrees": {"in the plane": 167.3, "across the plane": 180.0}, "electronic_permittivity_r2scan": 4.39, "share_of_exact_exchange": 0.228, "orbitals_of_the_edges_r2scan": {"valence": {"O 2p": 0.989}, "conduction": {"O 2p": 0.08, "Zr 4d": 0.919}}, "gap_eV": {"r²SCAN": 4.382, "HSE06": 5.413, "dielectric-dependent hybrid": 5.967, "that hybrid with spin–orbit coupling": 5.942}, "structure_before_relaxing_A": {"symbols": ["O", "O", "O", "O", "O", "O", "O", "O", "O", "O", "O", "O", "Zr", "Zr", "Zr", "Sn", "Ba", "Ba", "Ba", "Ba"], "cell": [[5.745, 0.0, 0.0], [0.0, 5.745, 0.0], [0.0, 0.0, 8.525976]], "positions": [[1.292625, 1.579875, -0.213164], [4.165125, 1.292625, 0.213164], [1.579875, 4.452375, -0.213164], [4.452375, 4.165125, 0.213164], [0.287231, 0.0, 2.131494], [2.585269, 2.8725, 2.131494], [1.292625, 1.579875, 4.476152], [4.165125, 1.292625, 4.049824], [1.579875, 4.452375, 4.476152], [4.452375, 4.165125, 4.049824], [-0.287231, 0.0, 6.394482], [3.159731, 2.8725, 6.394482], [0.0, 0.0, 0.0], [2.8725, 2.8725, 0.0], [0.0, 0.0, 4.262988], [2.8725, 2.8725, 4.262988], [2.8725, 0.0, 2.131494], [0.0, 2.8725, 2.131494], [2.8725, 0.0, 6.394482], [0.0, 2.8725, 6.394482]]}, "structure_after_relaxing_A": {"symbols": ["O", "O", "O", "O", "O", "O", "O", "O", "O", "O", "O", "O", "Zr", "Zr", "Zr", "Sn", "Ba", "Ba", "Ba", "Ba"], "cell": [[5.745, 0.0, 0.0], [0.0, 5.745, 0.0], [-2.1e-05, 0.000246, 8.548598]], "positions": [[1.206429, 1.666637, 8.548332], [4.078618, 1.206465, -8.9e-05], [1.666361, 4.53878, 8.548687], [4.53855, 4.078609, 0.000266], [0.000186, 0.000192, 2.139773], [2.872348, 2.872245, 2.145384], [1.537481, 1.356274, 4.274645], [4.38883, 1.537598, 4.274361], [1.356148, 4.207647, 4.274237], [4.207498, 4.388972, 4.273953], [5.744793, 5.3e-05, 6.408825], [2.872631, 2.873001, 6.403214], [0.0, -0.0, 0.0], [2.8725, 2.8725, 0.0], [-1.1e-05, 0.000123, 4.274299], [2.872489, 2.872623, 4.274299], [2.872493, 8.6e-05, 2.163242], [6.9e-05, 2.872645, 2.163224], [2.872486, 0.000159, 6.385357], [-9e-05, 2.8726, 6.385374]]}}, {"material": "BaSn₀.₅Ti₀.₅O₃", "is_an_ordered_model_of_an_alloy": true, "strains_along_the_cell_vectors_in_the_plane_percent": [0.0, 0.0], "principal_strains_in_the_plane_percent": [0.0, 0.0], "strain_along_the_growth_percent": -0.02, "mean_bonds_A": {"Sn–O": 2.079, "Ti–O": 1.984}, "mean_B_O_B_angles_degrees": {"in the plane": 180.0, "across the plane": 180.0}, "electronic_permittivity_r2scan": 4.87, "share_of_exact_exchange": 0.205, "orbitals_of_the_edges_r2scan": {"valence": {"O 2p": 1.0}, "conduction": {"O 2p": 0.104, "Ti 3d": 0.849, "Ba 6s": 0.041}}, "gap_eV": {"r²SCAN": 3.412, "HSE06": 4.484, "dielectric-dependent hybrid": 4.805, "that hybrid with spin–orbit coupling": 4.799}, "structure_before_relaxing_A": {"symbols": ["O", "O", "O", "O", "O", "O", "O", "O", "O", "O", "O", "O", "Sn", "Ti", "Ti", "Sn", "Ba", "Ba", "Ba", "Ba"], "cell": [[5.745, 0.0, 0.0], [0.0, 5.745, 0.0], [0.0, 0.0, 8.125]], "positions": [[1.292625, 1.579875, -0.203116], [4.165125, 1.292625, 0.203116], [1.579875, 4.452375, -0.203116], [4.452375, 4.165125, 0.203116], [0.287262, 0.0, 2.03125], [2.585238, 2.8725, 2.03125], [1.292625, 1.579875, 4.265616], [4.165125, 1.292625, 3.859384], [1.579875, 4.452375, 4.265616], [4.452375, 4.165125, 3.859384], [-0.287262, 0.0, 6.09375], [3.159762, 2.8725, 6.09375], [0.0, 0.0, 0.0], [2.8725, 2.8725, 0.0], [0.0, 0.0, 4.0625], [2.8725, 2.8725, 4.0625], [2.8725, 0.0, 2.03125], [0.0, 2.8725, 2.03125], [2.8725, 0.0, 6.09375], [0.0, 2.8725, 6.09375]]}, "structure_after_relaxing_A": {"symbols": ["O", "O", "O", "O", "O", "O", "O", "O", "O", "O", "O", "O", "Sn", "Ti", "Ti", "Sn", "Ba", "Ba", "Ba", "Ba"], "cell": [[5.745, 0.0, 0.0], [0.0, 5.745, 0.0], [-5.4e-05, 0.0, 8.123369]], "positions": [[1.469804, 1.469876, 8.123188], [4.275129, 1.46987, 0.0002], [1.469817, 4.27513, 8.123168], [4.275142, 4.275124, 0.000181], [0.000243, 4.3e-05, 2.078395], [2.87223, 2.872543, 1.983289], [1.402602, 1.40263, 4.061884], [4.342331, 1.402624, 4.061504], [1.402615, 4.342376, 4.061865], [4.342344, 4.34237, 4.061484], [5.744703, -4.3e-05, 6.044973], [2.872716, 2.872457, 6.140079], [0.0, 0.0, 0.0], [2.8725, 2.8725, -0.0], [-2.7e-05, 0.0, 4.061684], [2.872473, 2.8725, 4.061684], [2.872493, 0.0, 2.030831], [-2e-05, 2.8725, 2.030853], [2.872453, -0.0, 6.092537], [-3.4e-05, 2.8725, 6.092515]]}}], "superlattice": {"thicknesses_A": {"BaSn₀.₅Ti₀.₅O₃": 22.3, "BaZr₀.₇₅Sn₀.₂₅O₃": 27.8}, "atoms_held": [1, 3, 6, 8, 11, 14, 17, 20, 23, 26, 29, 31, 34, 36, 39, 42, 45, 48, 51, 53, 56, 59, 63, 66, 70, 73, 76, 79, 82, 85, 89, 92, 95, 98, 102, 105, 108, 111, 115, 118], "structure_before_relaxing_A": {"symbols": ["O", "O", "O", "O", "O", "O", "O", "O", "O", "O", "O", "O", "O", "O", "O", "O", "O", "O", "O", "O", "O", "O", "O", "O", "O", "O", "O", "O", "O", "O", "O", "O", "O", "Sn", "Sn", "Sn", "Ti", "Ti", "Ti", "Ti", "Ti", "Sn", "Sn", "Sn", "Ba", "Ba", "Ba", "Ba", "Ba", "Ba", "Ba", "Ba", "Ba", "Ba", "Ba", "O", "O", "O", "O", "O", "O", "O", "O", "O", "O", "O", "O", "O", "O", "O", "O", "O", "O", "O", "O", "O", "O", "O", "O", "O", "O", "O", "O", "O", "O", "O", "O", "O", "O", "O", "O", "O", "O", "O", "Zr", "Zr", "Zr", "Zr", "Zr", "Zr", "Zr", "Zr", "Zr", "Zr", "Sn", "Sn", "Sn", "Ba", "Ba", "Ba", "Ba", "Ba", "Ba", "Ba", "Ba", "Ba", "Ba", "Ba", "Ba", "Ba"], "cell": [[5.745, 0.0, 0.0], [0.0, 5.745, 0.0], [-0.000217, 0.0008, 50.122208]], "positions": [[1.469641, 1.470676, 50.122028], [1.469804, 1.469876, 8.123188], [1.46975, 1.469876, 16.246557], [4.275075, 1.46987, 8.123569], [4.275021, 1.46987, 16.246938], [1.469654, 4.275929, 50.122008], [1.469817, 4.27513, 8.123168], [1.469763, 4.27513, 16.246537], [4.275088, 4.275124, 8.12355], [4.275034, 4.275124, 16.246919], [0.000243, 4.3e-05, 2.078395], [0.000189, 5.745043, 10.201764], [0.000135, 5.745043, 18.325133], [2.87223, 2.872543, 1.983289], [2.872176, 2.872543, 10.106658], [2.872122, 2.872543, 18.230027], [1.402602, 1.40263, 4.061884], [1.402548, 1.40263, 12.185253], [1.402494, 1.40263, 20.308622], [4.342331, 1.402624, 4.061504], [4.342277, 1.402624, 12.184873], [4.342223, 1.402624, 20.308242], [1.402615, 4.342376, 4.061865], [1.402561, 4.342376, 12.185234], [1.402507, 4.342376, 20.308603], [4.342344, 4.34237, 4.061484], [4.34229, 4.34237, 12.184853], [4.342236, 4.34237, 20.308222], [5.744703, 5.744957, 6.044973], [5.744649, 5.744957, 14.168342], [2.872716, 2.872457, 6.140079], [2.872662, 2.872457, 14.263448], [2.872608, 2.872457, 22.386817], [0.0, 0.0, 0.0], [5.744946, 5.745, 8.123369], [5.744892, 5.745, 16.246738], [2.872446, 2.8725, 8.123369], [2.872392, 2.8725, 16.246738], [5.744973, 5.745, 4.061684], [5.744919, 5.745, 12.185053], [5.744865, 5.745, 20.308422], [2.872473, 2.8725, 4.061684], [2.872419, 2.8725, 12.185053], [2.872365, 2.8725, 20.308422], [2.872493, 5.745, 2.030831], [2.872439, 5.745, 10.1542], [2.872385, 5.745, 18.277569], [5.74498, 2.8725, 2.030853], [5.744926, 2.8725, 10.154222], [5.744872, 2.8725, 18.277591], [2.872453, 5.745, 6.092537], [2.872399, 5.745, 14.215906], [5.744966, 2.8725, 6.092515], [5.744912, 2.8725, 14.215884], [5.744858, 2.8725, 22.339253], [1.206296, 1.666453, 24.476148], [1.206275, 1.666699, 33.024746], [1.206254, 1.666945, 41.573344], [4.078464, 1.206527, 24.476325], [4.078443, 1.206773, 33.024923], [4.078422, 1.207019, 41.573521], [4.078401, 1.207265, 50.122119], [1.666228, 4.538596, 24.476503], [1.666207, 4.538842, 33.025101], [1.666186, 4.539088, 41.573699], [4.538396, 4.078671, 24.47668], [4.538375, 4.078917, 33.025278], [4.538354, 4.079163, 41.573876], [4.53855, 4.078609, 0.000266], [3.2e-05, 5.745254, 26.616187], [1.1e-05, 5.7455, 35.164785], [-1e-05, 0.000746, 43.713383], [2.872194, 2.872307, 26.621798], [2.872173, 2.872553, 35.170396], [2.872152, 2.872799, 43.718994], [1.537327, 1.356336, 28.751059], [1.537306, 1.356582, 37.299657], [1.537285, 1.356828, 45.848255], [4.388676, 1.53766, 28.750775], [4.388655, 1.537906, 37.299373], [4.388634, 1.538152, 45.847971], [1.355994, 4.207709, 28.750651], [1.355973, 4.207955, 37.299249], [1.355952, 4.208201, 45.847847], [4.207344, 4.389034, 28.750367], [4.207323, 4.38928, 37.298965], [4.207302, 4.389526, 45.847563], [5.74466, 5.744869, 22.336641], [5.744639, 5.745115, 30.885239], [5.744618, 5.745361, 39.433837], [5.744597, 5.745607, 47.982435], [2.872477, 2.873063, 30.879628], [2.872456, 2.873309, 39.428226], [2.872435, 2.873555, 47.976824], [5.744846, 5.745062, 24.476414], [5.744825, 5.745308, 33.025012], [5.744804, 5.745554, 41.57361], [2.872346, 2.872562, 24.476414], [2.872325, 2.872808, 33.025012], [2.872304, 2.873054, 41.57361], [2.8725, 2.8725, -0.0], [5.744835, 5.745185, 28.750713], [5.744814, 5.745431, 37.299311], [5.744793, 5.745677, 45.847909], [2.872335, 2.872685, 28.750713], [2.872314, 2.872931, 37.299311], [2.872293, 2.873177, 45.847909], [2.872339, 5.745148, 26.639656], [2.872318, 5.745394, 35.188254], [2.872297, 5.74564, 43.736852], [-8.5e-05, 2.872707, 26.639638], [-0.000106, 2.872953, 35.188236], [-0.000127, 2.873199, 43.736834], [2.872353, 5.744975, 22.313173], [2.872332, 5.745221, 30.861771], [2.872311, 5.745467, 39.410369], [2.87229, 5.745713, 47.958967], [5.744756, 2.872662, 30.861788], [5.744735, 2.872908, 39.410386], [5.744714, 2.873154, 47.958984]]}, "structure_after_relaxing_A": {"symbols": ["O", "O", "O", "O", "O", "O", "O", "O", "O", "O", "O", "O", "O", "O", "O", "O", "O", "O", "O", "O", "O", "O", "O", "O", "O", "O", "O", "O", "O", "O", "O", "O", "O", "Sn", "Sn", "Sn", "Ti", "Ti", "Ti", "Ti", "Ti", "Sn", "Sn", "Sn", "Ba", "Ba", "Ba", "Ba", "Ba", "Ba", "Ba", "Ba", "Ba", "Ba", "Ba", "O", "O", "O", "O", "O", "O", "O", "O", "O", "O", "O", "O", "O", "O", "O", "O", "O", "O", "O", "O", "O", "O", "O", "O", "O", "O", "O", "O", "O", "O", "O", "O", "O", "O", "O", "O", "O", "O", "O", "Zr", "Zr", "Zr", "Zr", "Zr", "Zr", "Zr", "Zr", "Zr", "Zr", "Sn", "Sn", "Sn", "Ba", "Ba", "Ba", "Ba", "Ba", "Ba", "Ba", "Ba", "Ba", "Ba", "Ba", "Ba", "Ba"], "cell": [[5.745, 0.0, 0.0], [0.0, 5.745, 0.0], [-0.000217, 0.0008, 50.122208]], "positions": [[1.38903, 1.459826, 50.053769], [1.469804, 1.469876, 8.123188], [1.469802, 1.471999, 16.243526], [4.275075, 1.46987, 8.123569], [4.272803, 1.469896, 16.243762], [1.459298, 4.355996, 50.054375], [1.469817, 4.27513, 8.123168], [1.471825, 4.275, 16.243469], [4.275088, 4.275124, 8.12355], [4.274924, 4.272964, 16.243681], [-0.000192, -0.000471, 2.080237], [0.000189, 5.745043, 10.201764], [-0.0, 5.745159, 18.317849], [2.872801, 2.872447, 2.032094], [2.872176, 2.872543, 10.106658], [2.872286, 2.872495, 18.231303], [1.404196, 1.39889, 4.067861], [1.402548, 1.40263, 12.185253], [1.413766, 1.388047, 20.311418], [4.345724, 1.404211, 4.067763], [4.342277, 1.402624, 12.184873], [4.356753, 1.413827, 20.311296], [1.398747, 4.340361, 4.067737], [1.402561, 4.342376, 12.185234], [1.387866, 4.331232, 20.311175], [4.340402, 4.34581, 4.067707], [4.34229, 4.34237, 12.184853], [4.331038, 4.357061, 20.311008], [5.744618, 5.744961, 6.051588], [5.744649, 5.744957, 14.168342], [2.872533, 2.87223, 6.146941], [2.872662, 2.872457, 14.263448], [2.872396, 2.872878, 22.366299], [7e-05, -0.000954, -0.056888], [5.744946, 5.745, 8.123369], [5.744883, 5.745029, 16.247792], [2.872446, 2.8725, 8.123369], [2.872445, 2.872532, 16.241224], [5.744457, 5.745023, 4.054098], [5.744919, 5.745, 12.185053], [5.744802, 5.745072, 20.322357], [2.872048, 2.872609, 4.08249], [2.872419, 2.8725, 12.185053], [2.872334, 2.872635, 20.303065], [2.871898, 5.745656, 2.056921], [2.872439, 5.745, 10.1542], [2.872325, 5.745091, 18.272031], [5.744049, 2.872437, 2.056715], [5.744926, 2.8725, 10.154222], [5.744891, 2.872568, 18.272034], [2.87235, 5.744919, 6.100564], [2.872399, 5.745, 14.215906], [5.744808, 2.872489, 6.100603], [5.744912, 2.8725, 14.215884], [5.744814, 2.872662, 22.31462], [1.2203, 1.650558, 24.490213], [1.206275, 1.666699, 33.024746], [1.207504, 1.665382, 41.567283], [4.094458, 1.220592, 24.490697], [4.078443, 1.206773, 33.024923], [4.079813, 1.208447, 41.567023], [4.284565, 1.389414, 50.053333], [1.650333, 4.524788, 24.490849], [1.666207, 4.538842, 33.025101], [1.664383, 4.537696, 41.567845], [4.524439, 4.094731, 24.490805], [4.538375, 4.078917, 33.025278], [4.53676, 4.080793, 41.567781], [4.356015, 4.283941, -0.0685], [3.2e-05, 5.745252, 26.615303], [1.1e-05, 5.7455, 35.164785], [-0.000929, 0.001108, 43.705561], [2.872071, 2.872507, 26.632985], [2.872173, 2.872553, 35.170396], [2.872507, 2.872494, 43.703355], [1.53939, 1.354489, 28.753655], [1.537306, 1.356582, 37.299657], [1.525865, 1.368343, 45.82969], [4.390522, 1.53974, 28.753312], [4.388655, 1.537906, 37.299373], [4.376788, 1.527109, 45.830636], [1.354135, 4.205635, 28.75349], [1.355973, 4.207955, 37.299249], [1.367024, 4.219218, 45.828718], [4.205318, 4.39087, 28.753069], [4.207323, 4.38928, 37.298965], [4.217976, 4.378122, 45.829221], [5.744847, 5.744927, 22.30473], [5.744684, 5.745093, 30.885849], [5.744618, 5.745361, 39.433837], [5.745221, 5.744736, 47.955891], [2.872566, 2.872916, 30.882251], [2.872456, 2.873309, 39.428226], [2.872053, 2.873778, 47.928822], [5.744889, 5.745113, 24.473704], [5.744825, 5.745308, 33.025012], [5.744593, 5.745572, 41.569467], [2.872308, 2.872687, 24.504401], [2.872325, 2.872808, 33.025012], [2.872192, 2.873119, 41.565214], [2.872633, 2.872259, -0.082044], [5.74484, 5.745203, 28.749951], [5.744814, 5.745431, 37.299311], [5.74433, 5.745835, 45.836306], [2.872321, 2.872705, 28.757039], [2.872314, 2.872931, 37.299311], [2.871855, 2.87345, 45.818638], [2.87235, 5.745176, 26.640545], [2.872318, 5.745394, 35.188254], [2.87211, 5.745719, 43.728035], [-0.000157, 2.872708, 26.640733], [-0.000106, 2.872953, 35.188236], [-0.000449, 2.873209, 43.728032], [2.872267, 5.745182, 22.314855], [2.872305, 5.745255, 30.862545], [2.872311, 5.745467, 39.410369], [2.871743, 5.746302, 47.947572], [5.744796, 2.872742, 30.862581], [5.744735, 2.872908, 39.410386], [5.744109, 2.873019, 47.947989]]}}, "run_times": ["r²SCAN relaxation of a strained layer in the DFT code, 4 runs (20 atoms): 23 to 60 s each on 16 vCPUs (AMD EPYC, Intel Xeon).", "r²SCAN bands and permittivity of a strained layer in the DFT code, 2 runs (20 atoms): 128 to 161 s each on 16 vCPUs (Intel Xeon).", "r²SCAN, HSE06, dielectric-dependent hybrid and spin–orbit levels of a strained layer in the DFT code, 2 runs (20 atoms): 307 to 318 s each on 16 vCPUs (Intel Xeon).", "r²SCAN relaxation of the superlattice (120 atoms): 268 s on 16 vCPUs (Intel Xeon)."]}